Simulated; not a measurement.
{"formula": "BaInSn2", "space_group": "Pnma", "property": "electric field gradients and quadrupole couplings", "method": {"name": "r²SCAN", "program": "dft", "known_error": "In our tests on 74 crystals, 83 quadrupole couplings of various elements lay typically 10% from the measured ones, and within 25% four times in five, though small ones can be far off."}, "notes": ["The gradients are for atoms at rest. Vzz is the tensor's principal value of largest size. A coupling is the size of eQVzz/h, for the isotope's tabulated quadrupole moment Q (Stone, IAEA, INDC(NDS)-0833, 2021). A site's number counts its element's sites in the structure's order.", "Spin–orbit coupling is left out, which can move the gradients at and beside In and Sn. In our tests it moved some heavy elements' by next to nothing, and Bi's in Bi₂Se₃ by over half.", "The remaining notes are on the crystal's structure and ground state.", "r²SCAN puts grey tin, the reference for Sn, about 0.1 eV per atom too far below white tin, the metal (against the real difference in Mehl et al., arXiv:2010.07168). So a metal's formation energy can be about 0.1 eV too high for each Sn atom, as our fit to measured intermetallics also finds, with a wide scatter. That changes its energy above the hull only where elemental Sn is a competing phase."], "caution": "Some of these results are doubtful; see the notes after them.", "values": {"sites": {"Ba": {"Vzz_1e21_V_per_m2": -2.41, "asymmetry": 0.16, "isotope": "137Ba", "quadrupole_coupling_size_MHz": 13.7, "highest_NQR_line_MHz": 6.89}, "In": {"Vzz_1e21_V_per_m2": 4.25, "asymmetry": 0.88, "Vzz_axis": "along b", "isotope": "115In", "quadrupole_coupling_size_MHz": 79.3, "highest_NQR_line_MHz": 12.3}, "Sn1": {"Vzz_1e21_V_per_m2": 4.19, "asymmetry": 0.09}, "Sn2": {"Vzz_1e21_V_per_m2": -3.97, "asymmetry": 0.95}}}, "structure": {"cell": {"a": 7.834, "b": 5.378, "c": 12.683}, "sites": [["Ba", "4c", 0.1465, 0.25, 0.1468], ["In", "4c", 0.1502, 0.25, 0.4244], ["Sn", "4c", 0.0353, 0.25, 0.6487], ["Sn", "4c", 0.1641, 0.25, 0.8646]], "relaxed_in": "r²SCAN", "starting_structure": "a calculated one from the Alexandria database"}, "ground_state": {"method": "r²SCAN", "program": "dft", "energy_above_hull_meV_per_atom": 57, "magnetic_order": "none"}, "notes_on_the_results": {"notes": ["By Löwdin's projections, In's p orbital along the axis of Vzz holds 0.55 electrons, and the two across it 0.65 each on average. These counts move charge from anions to cations, so they compare only between sites with like neighbours, and to about 0.03 electron. In our tests an imbalance of under 0.2 electron followed the gradient poorly.", "At Ba, Sn1 and Sn2, a coarser mesh of k-points may change the gradient by up to a quarter, or by 0.04 × 10²¹ V/m² where it is small.", "Where the asymmetry is near 1, Vzz's sign and axis say little."]}, "run_times": {"this_property": ["r²SCAN single point with electric field gradients, 2 runs (16 atoms): 14 s (168 k-points) and 27 s (360 k-points) on 16 vCPUs (AMD EPYC).", "r²SCAN single point (16 atoms, 168 k-points): 14 s on 16 vCPUs (AMD EPYC).", "Together these used 15 vCPU-minutes."]}}